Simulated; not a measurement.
{"formula": "K4Cd2PbSn", "space_group": "Amm2", "property": "refractive index and optical absorption", "method": {"name": "r²SCAN by independent particles, moved to HSE06's gap, without excitons, local fields, phonons or spin–orbit coupling", "program": "dft", "known_error": "In our tests on 54 crystals with direct gaps over 1.2 eV, it missed the refractive index measured below the gap by 3% on average, while Abbe numbers were about a quarter too high, and absorption near the edge was often only half the measured."}, "notes": ["If p, d or f levels of Pb form a band edge, spin–orbit coupling mixes them, which can brighten a weak or forbidden transition, though not one that parity forbids, and can shrink the spread between polarisations.", "Coordinates of k are in the reciprocal axes of the conventional cell.", "The remaining notes are on the crystal's structure and ground state.", "The ground state's two gaps alone don't show whether spin–orbit coupling has inverted the bands.", "Without spin–orbit coupling, the gap in r²SCAN of a compound of Pb, Bi or Po can be far wider than the real one, as it is in PbTe and Bi₂Te₃."], "caution": "Some of these results are doubtful; see the notes after them.", "structure": {"cell": {"a": 6.479, "b": 10.977, "c": 8.613}, "sites": [["K", "4d", 0, 0.1721, 0], ["K", "4e", 0.5, 0.1735, 0.2891], ["Cd", "4c", 0.2509, 0, 0.6486], ["Pb", "2a", 0, 0, 0.3775], ["Sn", "2b", 0.5, 0, 0.9126]], "relaxed_in": "r²SCAN", "starting_structure": "a calculated one from the Open Quantum Materials Database"}, "values": {"refractive_index_at_long_wavelengths": 3.6, "electronic_permittivity": 13.0, "refractive_index_at_589_nm": 3.7, "refractive_index_at_589_nm_by_polarisation": {"along a": 4.35, "along b": 2.31, "along c": 4.2}, "birefringence_at_long_wavelengths": 0.884, "birefringence_at_589_nm": 2.048, "abbe_number": null, "onset_of_direct_absorption_at_1_per_μm_eV": 0.54, "onset_above_band_gap_eV": 0.3, "onset_of_direct_absorption_at_10_per_μm_eV": 1.43, "direct_absorption_at_589_nm_per_μm": 70, "efficiency_of_an_ideal_solar_cell_0.5_μm_thick_by_direct_absorption_percent": 2.6}, "ground_state": {"method": "r²SCAN", "program": "dft", "energy_above_hull_meV_per_atom": 0, "magnetic_order": "none"}, "notes_on_the_results": {"notes": ["Every transition is moved up by 0.11 eV, which makes the least direct gap 0.52 eV, as in HSE06. The band gap in HSE06 is 0.25 eV, and without phonons nothing is absorbed between the two.", "The transition across r²SCAN's least direct gap, at the zone-boundary point k = (0, 1, 0), is weak: its Kane energy 2|p|²/m is 0.41 eV, as a mean over polarisations (0.00 along a, 1.2 along b and 0.00 along c). The first transition at that point whose mean Kane energy is 1 eV or more lies 1.56 eV higher.", "Some polarisation reaches 1 per μm at 0.52 eV, and at 0.83 eV all of them do, a spread of 0.32 eV. By axis, it is first reached at 0.83 eV along a, 0.52 eV along b and 0.80 eV along c.", "Up to 8 eV, the mean ε₂, smoothed by 0.1 eV, has peaks of 24 at 2.0 eV and 5.3 at 4.7 eV.", "Light of 589 nm lies above the direct gap, so the index there is the real part of a complex one, which we haven't tested and which can change fast with the wavelength. The mean index doesn't rise from 656 nm to 486, where it is 4.50 and 2.15, so it has no Abbe number.", "Sunlight (AM1.5G) offers 69.0 mA/cm² above the band gap of 0.25 eV, of which a film 500 nm thick on a mirror, with no reflection at its front, absorbs 63.0 by direct transitions. With only the radiative loss of a perfect absorber with that gap, a film's efficiency would be 2.6%.", "Spin–orbit coupling may invert these bands, which would make this spectrum's edge false.", "The onsets share the error of HSE06's gap. In our tests on 27 semiconductors to which it gave under 1 eV, HSE06 missed the measured gap by 0.2 eV on average."]}, "run_times": {"this_property": ["HSE06 single point with band energies, 2 runs (8 atoms, 75 k-points): 32 s (bands at 6 k-points) and 34 s (bands at 5 k-points) on 16 vCPUs (AMD EPYC).", "r²SCAN single point with independent-particle optics (8 atoms, 96 k-points, 48-point k-mesh for the optics, 104 bands, k·p interpolation between the k-points): 52 s on 4 vCPUs (Intel Xeon).", "r²SCAN single point with independent-particle optics (8 atoms, 96 k-points, 1 k-point for the optics, 12 empty bands): 24 s on 4 vCPUs (Intel Xeon).", "Together these used 23 vCPU-minutes."]}}